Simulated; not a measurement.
{"fragment": "ZnCl", "formula": "ZnCl", "face": "Cu(111)", "about": "Part of a network of reactions for the thermal atomic layer deposition of Cu on itself. The slab was cut from the crystal at rev-vdW-DF2's lattice (a = 3.608 Å), and is 6.2 Å thick, with its lowest 50% of atoms held. In rev-vdW-DF2's tests of this slab with Cl, CO and an adatom, a finer k-mesh than the energies' moved an energy of adsorption by up to 0.02 eV (1.4%), a wider cell (where the site was the same) by 0.03 eV (2.2%), and more held layers by 0.04 eV (3.0%), where the percentages are of those energies' mean size.", "method": "Plane-wave PAW DFT. rev-vdW-DF2 made the structures and vibrations, from starts that learned potentials proposed, and r²SCAN+rVV10, optB88-vdW and RPBE are single points on those structures. optB88-vdW is close kin to rev-vdW-DF2, so their agreement shows little, and RPBE has no dispersion, so it binds large fragments too weakly. A star marks what is adsorbed. Each fragment is alone in its cell on a clean face, where a film that grows is crowded and rough. Energies are electronic, with no zero-point energy unless they say so. The slab is Cu64, with its lowest 32 atoms held, in a cell of 0.90 nm² by 22.5 Å, with a dipole correction. Its k-mesh is 2×2 shifted for structures and 4×4 shifted for energies, which are extrapolated from a Gaussian smearing of 0.2 eV. Each energy had a search for lower electronic states. rev-vdW-DF2's also tested for a magnet, and the other methods have spin only where it found one. Free molecules and solids were relaxed in rev-vdW-DF2 too, in cells and meshes of their own, and each method has one cutoff for them and the slab. Atoms count as bonded within 1.22 times the sum of their covalent radii plus 0.1 Å, and hollows of different stacking aren't told apart. Wavenumbers are with the slab held still, so by the reduced mass the stretch of a bond to one of its atoms is too low, by up to about half where that atom is much the lighter.", "search": "The learned potential PET-MAD relaxed 40 starts, which were made by docking it at random sites. It then tried 16 changes to the lowest. Another learned potential relaxed 48 more starts. DFT relaxed 4 of the proposed structures.", "known_errors": ["Against 9 binding energies of H, O and small molecules on Ru, Rh and Ir, derived from measurements, the mean absolute error was 0.33 eV (29% of the mean size) in rev-vdW-DF2, 0.49 (43%) in r²SCAN+rVV10, 0.33 (29%) in optB88-vdW and 0.29 (25%) in RPBE. In rev-vdW-DF2, all of them were too strong. RPBE's error is mostly that of NH₃ and two alkanes, which it binds too weakly or not at all. In rev-vdW-DF2, 7 differences between them of over 0.2 eV (0.61 on average) were 25% off, and 100% had the right sign. So rev-vdW-DF2 missed our pass mark (0.2 eV and 25%, with differences under 50% off and 85% right in sign). Trends between faces are barely tested. No measured case had a halogen, a precursor or a large ligand, or was on Mo or a compound.", "In all 26 whole reactions that were checked against tabulated enthalpies (of metal halides, carbonyls and RuO₄), all four methods put the way from the gaseous precursor to the film too far uphill, by a mean 1.6 to 1.9 eV a molecule (47% to 57% of the mean size). Their spread doesn't show this error, and how it's shared among the steps is unknown.", "A random 75 early fragments were searched again, about three times as hard and from another seed. In rev-vdW-DF2 that found a state over 0.1 eV lower (3% of a mean formation energy) in 6 of them, by at most 0.8 eV. The larger ones among them had had about 50 to 65 starts on PET-MAD, where later ones have 112."], "first_starts_that_became_something_else_on_PET-MAD": {"Zn* + Cl*": 17}, "formation_energy_eV": {"reaction": "Zn(solid) + HCl(g) → ZnCl* + 0.5 H2(g)", "rev-vdW-DF2": -1.25, "r²SCAN+rVV10": -1.35, "optB88-vdW": -1.33, "RPBE": -1.17, "range": "0.18 eV, 14% of their mean size (0.10 eV without RPBE)", "signs": "agree"}, "in_rev-vdW-DF2": {"bonded": "Zn to 3 Cu", "bonds_to_the_slab_Å": {"Zn1–Cu(s)": [2.48, 2.48, 2.5]}, "own_bonds_Å": {"Zn1–Cl2": 2.12}, "bader_charge_e": 0.02, "bader_charges_e": {"Zn1": 0.56, "Cl2": -0.54}, "work_function_eV": {"clean": 5.02, "with_it": 5.95}, "d_band_centre_of_the_bonded_atoms_when_clean_eV": -2.44, "largest_move_of_a_slab_atom_Å": 0.02, "wavenumbers_cm-1": "31 32 60 63 126 402", "poses_and_their_eV_above_it_on_the_structures_mesh": [["Zn to 3 Cu", 0.0], ["Zn to 3 Cu; Cl to 1 Cu", 0.17]], "structure_Å": "Zn1 0.00 0.00 2.01; Cl2 -0.01 0.01 4.13; Cu(s) -0.02 -1.47 0.00; Cu(s) -1.29 0.75 0.01; Cu(s) 1.26 0.75 0.00"}, "run_times": ["a search for a fragment's poses with the learned potential PET-MAD (66 atoms): 115 s on 16 vCPUs (AMD EPYC).", "relaxations with a learned potential, and not DFT (66 atoms): 5 s on one shared H100.", "rev-vdW-DF2 relaxation of a slab, 5 runs (64 to 66 atoms): 33 to 130 s each on 16 vCPUs (AMD EPYC, Intel Xeon).", "rev-vdW-DF2 single point on a slab, with a search for lower electronic states, 3 runs (64 to 66 atoms): 61 to 339 s each on 16 vCPUs (AMD EPYC, Intel Xeon).", "r²SCAN+rVV10 single point on a slab, with a search for lower electronic states, 2 runs (64 to 66 atoms): 156 to 326 s each on 16 vCPUs (AMD EPYC).", "optB88-vdW single point on a slab, with a search for lower electronic states, 2 runs (64 to 66 atoms): 51 to 63 s each on 16 vCPUs (AMD EPYC).", "RPBE single point on a slab, with a search for lower electronic states, 2 runs (64 to 66 atoms): 42 to 63 s each on 16 vCPUs (AMD EPYC).", "rev-vdW-DF2 force constants of an adsorbate by finite differences in the DFT code (66 atoms): 270 s on 16 vCPUs (Intel Xeon)."]}